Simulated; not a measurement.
{"formula": "NbSbO4", "space_group": "Pna2_1", "property": "relaxed structure and ground state", "method": {"name": "PBEsol", "program": "dft", "in_general": "The crystal is relaxed with density functional theory in a plane-wave PAW code, using PBEsol, a GGA functional, with spin. DFT starts from a learned potential's guess (PET-MAD or PET-OMat) where that lies near the starting structure, and from the starting structure too where the guess goes far. A few collinear magnetic orders are tried wherever a moment survives, and the relaxation keeps the starting symmetry unless such an order lowers it. All this is at 0 K, for perfectly ordered crystals, without zero-point energy, spin–orbit coupling, a Hubbard U or long-range dispersion forces."}, "structure": {"cell": {"a": 5.549, "b": 4.922, "c": 11.813}, "sites": [["Nb", "4a", 0.1114, 0.0122, 0], ["Sb", "4a", 0.0324, 0.455, 0.2526], ["O", "4a", 0.0729, 0.7022, 0.4367], ["O", "4a", 0.1324, 0.2215, 0.5409], ["O", "4a", 0.1502, 0.836, 0.8385], ["O", "4a", 0.1814, 0.1665, 0.1481]], "relaxed_in": "PBEsol", "starting_structure": "a measured one from the Crystallography Open Database", "before_relaxation": {"space_group": "Pna2_1", "cell": {"a": 5.557, "b": 4.932, "c": 11.795}, "sites": [["Nb", "4a", 0.1055, 0.0083, 0], ["Sb", "4a", 0.0255, 0.4484, 0.2516], ["O", "4a", 0.0818, 0.7112, 0.4418], ["O", "4a", 0.1303, 0.2233, 0.5443], ["O", "4a", 0.1529, 0.8324, 0.8397], ["O", "4a", 0.1779, 0.1655, 0.1505]]}}, "values": {"volume_Å3_per_atom": 13.44, "density_g_per_cm3": 5.74, "formation_energy_eV_per_atom": -2.173, "band_gap_eV": 2.61, "least_direct_gap_eV": 2.72, "magnetic_order": "none"}, "measured": ["Measured at an unlisted temperature: a = 5.557 Å, b = 4.932 Å and c = 11.795 Å (Kristallografiya 26, 341, 1981; COD 1530606). The relaxed volume is 0.2% smaller. In the measured cell, the relaxed fractional coordinates put every atom within 0.08 Å of its measured place."], "notes_on_the_results": {"notes": ["Relaxed NbSbO₄: space group Pna2_1, 24 atoms in the primitive cell, 13.44 Å³ per atom, 5.74 g/cm³", "Neighbours: Nb has 6 O at 1.84 to 2.12 Å [NbO₆ octahedron, uneven bonds, angles 77 to 100°]. Sb has 5 O (3 at 2.03 to 2.12 and 2 at 2.38 to 2.50 Å). O1 has 2 Nb at 1.89 and 2.12 Å (129° apart) and 1 Sb at 2.50 Å. O2 has 2 Nb at 1.84 and 2.07 Å (151° apart). O3 has 2 Sb at 2.03 and 2.12 Å and 1 Nb at 2.11 Å. O4 has 1 Nb at 1.95 Å and 2 Sb at 2.06 and 2.38 Å. The shortest Sb–Sb distance is 3.43 Å, Nb–Sb 3.54 Å and Nb–Nb 3.63 Å.", "Formation energy: −2.173 eV per atom, from bcc Nb (space group Im-3m), rhombohedral Sb (space group R-3m) and O₂ molecules.", "Magnetism: no moments survive from a start with parallel spins.", "Band gap (PBEsol): 2.61 eV, indirect, from a point near k = (0.07, 0.14, 0) to a point near k = (0.44, 0.33, 0). The least direct gap is 2.72 eV, at a point near k = (0, 0.17, 0). Here k is in the reciprocal axes of the conventional cell."]}, "run_times": {"this_calculation": ["PBEsol single point, 2 runs (24 atoms): 19 s (120 k-points) and 22 s (36 k-points, spin-polarised) on 4 vCPUs (AMD EPYC).", "PBEsol relaxation (24 atoms, 36 k-points, 9 steps): 32 s on 4 vCPUs (AMD EPYC).", "PBEsol single point with band energies (24 atoms, 36 k-points, bands at 72 k-points): 12 s on 16 vCPUs (AMD EPYC).", "PBEsol single point with band energies, 2 runs (24 atoms, 36 k-points): 26 s (bands at 35 k-points) and 28 s (bands at 40 k-points) on 4 vCPUs (AMD EPYC).", "Together these used 12 vCPU-minutes."]}}